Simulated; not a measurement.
{"formula": "Si2(CN2)N2", "space_group": "Aea2", "property": "point defect", "of": {"defect": "Al on C's site"}, "method": {"name": "HSE06 supercell at one k-point, with the atoms relaxed from where r²SCAN left them after a search in PBEsol, and corrected for its size, with r²SCAN's changes of energy in a larger supercell of 168 atoms", "program": "VASP 6.6.1, with our DFT code for the band gap and the permittivities, and pydefect 0.10.1 for the correction", "known_error": "This sort of defect wasn't checked systematically, but donors' levels deeper than 0.1 eV were 0.3 eV from measured ones on average, and anion vacancies' 0.5 eV; those tests had no larger supercell and no relaxation in the hybrid. This method failed a later check on impurities of many sorts, though it would have passed without the cases in Ge. It missed 11 of 52 measured levels, and we allowed at most a fifth. With each missed one put at a band edge, it was off by 17% of the gap on average, and a guess of mid-gap by 24%. That leaves out 54 more, which it hadn't settled or hadn't been run for. Of the 33 in hosts other than Ge it missed 2, and was off by 9%, against that guess's 24%."}, "notes": ["Charges from +3 to −1 were calculated, in a supercell of 84 atoms whose images lie 10.9 Å apart. There, at one mean-value k-point, away from Γ, VASP relaxed 20 defect structures with PBEsol, and then, with r²SCAN, the best at each charge that the defect held. A relaxation stops, often at its first step in the second functional, once it is predicted to gain under 4 meV more in the first or 8 meV in the second, and that gain is counted. One that runs out of steps may have up to 50 meV left. The size correction (after Kumagai and Oba) uses a static permittivity of 4.9 to 8.8 by axis.", "Each charge's spin was chosen at a k-point that splits degenerate levels, and in PBEsol unless another came close there, so a higher one may be the true one. Only the nearest neighbours are listed, so longer bonds may be left out.", "The remaining notes are on the crystal's structure and ground state.", "The gap in r²SCAN is typically 20 to 30% too narrow, by our tests."], "caution": "Some of these results are doubtful; see the notes after them.", "values": {"host_band_gap_eV": 5.79, "stable_charges": [2, 1, 0, -1], "further_charges_may_be_stable": true, "transition_levels": [{"charges": "+2/+1", "above_valence_band_eV": 0.82, "below_conduction_band_eV": 4.97}, {"charges": "+1/0", "above_valence_band_eV": 1.37, "below_conduction_band_eV": 4.42}, {"charges": "0/-1", "above_valence_band_eV": 2.15, "below_conduction_band_eV": 3.64}], "capture_of_a_carrier": {"charge_before": 0, "captures": "electron", "zero_phonon_line_eV": 3.64, "relaxation_energy_eV": 1.06, "mean_phonon_energy_meV": 80, "huang_rhys_factor": null, "classical_barrier_to_nonradiative_capture_eV": 1.56, "emission_peak_if_radiative_eV": 2.57, "emission_width_at_300_K_eV": 0.72}}, "structure": {"cell": {"a": 5.469, "b": 13.925, "c": 4.85}, "sites": [["Si", "8b", 0.0971, 0.2023, 0], ["C", "4a", 0, 0, 0.0489], ["N", "8b", 0.0286, 0.0856, 0.0551], ["N", "8b", 0.1257, 0.2281, 0.6543]], "relaxed_in": "r²SCAN", "starting_structure": "a calculated one from the Materials Project"}, "ground_state": {"method": "r²SCAN", "program": "our DFT code", "energy_above_hull_meV_per_atom": 85, "magnetic_order": "none"}, "notes_on_the_results": {"notes": ["VASP then relaxed the perfect cell and five of the defect's structures in HSE06, on the same lattice. The perfect cell's atoms moved by up to 0.02 Å, which gained 0.03 eV, and the defect's structures were given the same moves beforehand. The valence-band top is the perfect cell's highest level, moved by r²SCAN's step from its k-point to the true top. The gap of 5.79 eV is HSE06's by our DFT code on r²SCAN's structure, plus the 0.02 eV by which relaxing widened it at the cell's k-point.", "With r²SCAN, VASP also relaxed the states that are stable or nearly so in a larger supercell, of 168 atoms whose images lie 13.9 Å apart, and corrected them likewise. That changed their energies by −0.16 eV at +2, −0.28 eV at +1, −0.08 eV at 0 and −0.03 eV at −1. HSE06 wasn't run in that cell, and its energies at those charges are given the same changes. A still larger cell might move a level by up to as much again, either way.", "As the Fermi level rises through the gap, the defect's charge goes from +2 to +1, then 0, then −1. (+2/+1) lies 0.82 eV above the valence-band top and 4.97 eV below the conduction-band bottom. (+1/0) lies 1.37 eV above the valence-band top and 4.42 eV below the conduction-band bottom. (0/−1) lies 2.15 eV above the valence-band top and 3.64 eV below the conduction-band bottom.", "Counting from the valence-band top, the study from r²SCAN's energies, in HSE06's gap of 5.77 eV on r²SCAN's structure, has (+2/+1) at 0.66 eV; (+1/0) at 1.36 eV; (0/−1) at 2.35 eV.", "At a charge of −1, it has 2 N at 1.66 Å, where C had 2 N at 1.20 Å. At a charge of 0, with one unpaired electron and 68% of the atoms' spin on one N, it has 3 N at 1.69 to 2.00 Å, where C had 2 N at 1.20 Å, and lies 1.0 Å off the site, and 2 N atoms have moved 0.6 to 0.8 Å off their sites. At a charge of +1, with two unpaired electrons and 81% of the atoms' spin on two N, it has 3 N at 1.77 to 2.06 Å, where C had 2 N at 1.20 Å, and lies 1.8 Å off the site, and 2 N atoms have moved 0.8 to 0.9 Å off their sites. At a charge of +2, with one unpaired electron and 85% of the atoms' spin on one N, it has 4 N at 1.81 to 2.12 Å, where C had 2 N at 1.20 Å, and lies 1.9 Å off the site, and one N atom has moved 1.2 Å away from the defect's site, and two N have formed a bond of 1.57 Å.", "At a charge of +3 the run of a structure that isn't among the stable ones in r²SCAN didn't finish soundly, and is left out.", "The defect's own relaxation in HSE06 gained 0.04 eV at +2, 0.03 eV at +1, 0.06 eV at 0 and 0.01 eV at −1.", "At a charge of 0 the defect can capture an electron from the conduction-band bottom, which frees 3.64 eV. The atoms then move, by 6.6 amu^½ Å in mass-weighted distance, and give 1.06 eV to phonons, so the emission peaks at 2.57 eV. Of that relaxation, 0.33 eV is the correction for the cell's size, mostly for the ions' polarisation beyond it. The motion and its forces are only those within the cell. By the forces that set off that motion, the phonons' mean energy is 80 meV, and so the Huang–Rhys factor is 13. That makes the band 0.68 eV wide at half its height in the cold, and 0.72 eV at 300 K. The two states' parabolas cross 1.6 eV up, which is the classical barrier to capture without light. Any error in HSE06's gap passes into these energies. Stiff modes rule the phonons' mean energy, and far softer ones the atoms' motion, so that Huang–Rhys factor can't be trusted. In our one test, HSE06 put the emission of C in GaN 0.6 eV too low.", "HSE06 often makes so wide a gap too narrow, by a few tenths of an eV or, in the widest, by over 2 eV, so levels may lie further from one edge or both than is given, and one just inside the true gap may be missed.", "The functionals r²SCAN, HSE06 and DD-RSH-CAM agree that this defect can turn positive (a donor level) or negative (an acceptor level), and that it is stable at a charge of +2, +1, 0 and −1. A level counts here however deep it is, and needn't dope the crystal. Further charges may be stable in HSE06. Of the levels that can be compared, (+2/+1) differs most: r²SCAN, HSE06 and DD-RSH-CAM put it 11%, 14% and 21% of the way up their gaps, and differ by 10% of the gap. These results aren't independent: each hybrid starts from r²SCAN's structures and spins and tries no other charge, and r²SCAN takes HSE06's band edges.", "Across a series of dopants on C's site in this crystal, r²SCAN, HSE06 and DD-RSH-CAM only partly agree on the trend of the levels that all three give as values. Among 9 dopants, 21 pairs of those levels have the same charges and lie at least 5% of the gap apart in some functional, and all three put 16 of these pairs in the same order. That leaves out any level that one of them doesn't settle, on which they may agree less. On whether a dopant can turn positive, negative, both or neither anywhere in the gap, they agree for 4 of the 6 whose stable charges all three give."]}, "run_times": {"this_property": ["Our DFT code, r²SCAN single point (14 atoms, 75 k-points): 8 s on 4 vCPUs (AMD EPYC).", "Our DFT code, HSE06 single point with band energies (14 atoms, 36 k-points, bands at 5 k-points): 26 s on 16 vCPUs (AMD EPYC).", "Our DFT code, r²SCAN single point with band energies (14 atoms, 144 k-points, bands at 4 k-points): 12 s on 4 vCPUs (AMD EPYC).", "Our DFT code, r²SCAN DFPT Γ-point phonons, permittivity and Born charges with their ground state (14 atoms, 75 k-points, further k-points of its own for the field's response): 12 s on 16 vCPUs (AMD EPYC).", "pydefect, finite-size charge corrections, 30 runs: 1 to 4 s each on 4 vCPUs (AMD EPYC), summing to 77 s.", "Its runs, timed or not, include those on the perfect crystal, and the semilocal search for the defect's structures."]}}